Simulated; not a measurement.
{"formula": "NiGa2SnO6", "space_group": "R3", "property": "refractive index and optical absorption", "method": {"name": "r²SCAN+U by independent particles, moved to HSE06's gap, without excitons, local fields, phonons or spin–orbit coupling", "program": "dft", "known_error": "We have no test on magnets, and in our tests on 54 other crystals with direct gaps over 1.2 eV, it missed the refractive index measured below the gap by 3% on average."}, "notes": ["In a magnet one shift for all transitions is crude, and those within an ion's own shell, which colour many such crystals, are missing.", "The onsets share the error of HSE06's gap. In our tests on 44 magnetic insulators of 3d metals, HSE06 missed the measured gap, mostly an edge of absorption, by 0.7 eV on average, and was usually too wide.", "The remaining notes are on the crystal's structure and ground state.", "In our tests on oxides of divalent Mn or Ni, the gap in r²SCAN with a U was mostly too narrow, by up to 1.8 eV.", "r²SCAN+U can choose the wrong magnetic order, or give one to a crystal that really has none."], "values": {"refractive_index_at_long_wavelengths": 1.98, "electronic_permittivity": 3.9, "refractive_index_at_589_nm": 2.01, "refractive_index_at_589_nm_by_polarisation": {"across c": 2.02, "along c": 1.99}, "birefringence_at_long_wavelengths": 0.027, "birefringence_at_589_nm": 0.027, "abbe_number": 36, "onset_of_direct_absorption_at_1_per_μm_eV": 4.28, "onset_above_band_gap_eV": 0.76, "onset_of_direct_absorption_at_10_per_μm_eV": 5.09, "direct_absorption_at_589_nm_per_μm": 0, "efficiency_of_an_ideal_solar_cell_0.5_μm_thick_by_direct_absorption_percent": 0.1}, "structure": {"cell": {"a": 5.116, "c": 13.731}, "sites": [["Ni", "3a", 0, 0, 0], ["Ga", "3a", 0, 0, 0.2107], ["Ga", "3a", 0, 0, 0.7065], ["Sn", "3a", 0, 0, 0.4978], ["O", "9b", 0.0384, 0.3548, 0.7702], ["O", "9b", 0.0421, 0.6845, 0.2697]], "relaxed_in": "r²SCAN+U (U = 2.4 eV on Ni)", "starting_structure": "a calculated one from the Alexandria database"}, "ground_state": {"method": "r²SCAN+U", "program": "dft", "energy_above_hull_meV_per_atom": 76, "magnetic_order": "antiferromagnetic"}, "notes_on_the_results": {"notes": ["Every transition is moved up by 0.99 eV, which makes the least direct gap 3.52 eV, as in HSE06. That is also its band gap, to within 0.02 eV.", "The transition across r²SCAN+U's least direct gap is weak: its Kane energy 2|p|²/m is 0.07 eV, as a mean over polarisations (0.11 across c and 0.00 along c). That is summed over the 2 transitions within about 0.03 eV of the lowest. The first transition at that point whose mean Kane energy is 1 eV or more lies 0.76 eV higher.", "Direct absorption that is under 1 per μm, but can still matter in a thick piece, begins at the least direct gap of 3.52 eV.", "The polarisations' onsets lie close together: their spread, from where one reaches 1 per μm to where all do, is 0.01 eV.", "Up to 11 eV, the mean ε₂, smoothed, has peaks of 2.9 at 7.1 eV and 3.3 at 8.6 eV."]}, "run_times": {"this_property": ["HSE06 single point with band energies (20 atoms, 32 k-points, bands at 2 k-points, spin-polarised): 87 s on 16 vCPUs (AMD EPYC).", "r²SCAN+U single point with independent-particle optics, 2 runs (20 atoms, 256 k-points, spin-polarised): 42 s (1 k-point for the optics, 39 empty bands) and 25 min (60 empty bands) on 16 vCPUs (AMD EPYC).", "Together these used 7.3 vCPU-hours."]}}